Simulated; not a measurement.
{"formula": "La2ScCo9", "space_group": "R-3m", "property": "orbital make-up of the electronic states", "method": {"name": "r²SCAN, with Löwdin's projections of the states", "program": "our DFT code", "known_error": "In our tests on 61 crystals, our DFT code and VASP agreed within 0.05 eV on a centre and 1 point on a share nine times in ten, but another choice of orbitals often changes a share by 10 to 60% of itself, and typically moves a centre by 0.1 eV, or by 0.3 for an early metal's d and 0.7 for a metal's p."}, "notes": ["Our DFT code projects the states on free atoms' orbitals, made orthogonal by Löwdin's method, and our own script averages over energy, so counts and shares are approximate.", "A shell's centre is the mean energy of the middle 80% of its filled states, over all its element's atoms, and its marks are the means around their 10% and 90% points. Its count includes its share of the bonds, so a formally empty shell has one too.", "Energies are from the Fermi level, and states are counted down to −12 eV, or −17 for La 5d and Sc 3d. A shell may have gaps between its marks, so its centre is a mean and needn't be a level. Weight in a distant band can pull a mark far out, and the centre too.", "Densities of states are of both spins, and are converged to about 5%, except beside narrow peaks and in dips. Those at the Fermi level are averaged over about 0.1 eV, so beside a steep edge they take in its tail.", "The rest of the states lies in shells that aren't named, such as most elements' outer s, or in no orbital, as between the atoms. Most metals' empty p shells aren't projected on, so their neighbours' counts and shares take in part of that weight.", "The d shells of La and Sc are wide enough to take in part of the neighbours' states, so their weight in the filled states and at the Fermi level can be too high.", "The f shell of La is empty in the free atom, so its count is mixed in from other states, and its weight in the filled states and at the Fermi level depends much on the projection.", "The remaining notes are on the crystal's structure and ground state.", "r²SCAN puts the magnetic metals Cr, Fe and Co too low in energy beside many of their compounds, so one that has been made can seem unstable, most of all where that element is among its competing phases.", "r²SCAN can give a metal moments that are too large, or that the real one lacks, and can choose the wrong order."], "structure": {"cell": {"a": 5.016, "c": 24.782}, "sites": [["La", "6c", 0, 0, 0.1419], ["Sc", "3a", 0, 0, 0], ["Co", "3b", 0, 0, 0.5], ["Co", "6c", 0, 0, 0.3272], ["Co", "18h", 0.1574, 0.8426, 0.4093]], "relaxed_in": "r²SCAN", "starting_structure": "a calculated one from the Alexandria database"}, "values": {"filled_shells": {"La 5d": {"electrons_per_atom": 2.7, "centre_eV": -2.53, "lower_mark_eV": -5.0, "upper_mark_eV": -0.7}, "La 4f": {"electrons_per_atom": 0.3, "centre_eV": -1.65, "lower_mark_eV": -3.5, "upper_mark_eV": -0.4}, "Sc 3d": {"electrons_per_atom": 1.8, "centre_eV": -2.3, "lower_mark_eV": -4.8, "upper_mark_eV": -0.4}, "Co 3d": {"electrons_per_atom": 7.8, "centre_eV": -2.53, "lower_mark_eV": -4.3, "upper_mark_eV": -0.9}}, "states_at_the_fermi_level_per_eV_per_atom": 0.81, "mean_states_per_eV_per_atom_in_ranges_from_the_fermi_level": {"−1.5 to 0 eV": 1.04, "−0.3 to 0 eV": 0.63, "0 to 0.3 eV": 1.0, "0 to 1.5 eV": 1.09}, "shares_at_the_fermi_level_percent": {"Co 3d": 72, "La 5d": 9, "Sc 3d": 4, "La 4f": 2, "the rest": 13}, "states_at_the_fermi_level_per_eV_per_atom_of_its_element": {"La 5d": 0.43, "La 4f": 0.085, "Sc 3d": 0.41, "Co 3d": 0.78}}, "ground_state": {"method": "r²SCAN", "program": "our DFT code", "energy_above_hull_meV_per_atom": 115, "magnetic_order": "ferromagnetic"}, "notes_on_the_results": {"notes": ["Within 1.5 eV of the Fermi level the density of states, per eV and atom and averaged over about 0.1 eV, is highest (1.54) at −1.40 eV. Within 1.5 eV of the Fermi level it is lowest (0.58) at −0.15 eV."]}, "run_times": {"this_property": ["Our DFT code, r²SCAN single point with density of states (12 atoms, 8×8×8 k-mesh, 15×15×15 k-mesh for the density of states, spin-polarised): 3.1 min on 16 vCPUs (Intel Xeon)."]}}